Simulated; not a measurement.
{"material": "amorphous SiO₂/largely crystalline HfO₂ with an oxide layer of 75% Ra and 25% Y", "family": "dipole layers between amorphous silica and largely crystalline hafnia", "design": {"dopant": "Ra", "codopant": "Y", "share": 25}, "added_cations_1e14_per_cm2": {"Ra": 5.44, "Y": 1.81}, "method": "Learned potentials made this structure. NEP89 quenched the two films, and PET-MAD relaxed them, and then, with every mass set to 25 u, melted the middle of the stack at 5000 K, held it at 3200 K for 4.5 ps, cooled it to 1400 K in 9 ps and then to 100 K, and relaxed it. r²SCAN at 500 eV (PAW, Γ point, dipole correction) then relaxed it for up to 12 steps, towards 0.12 eV/Å. Atoms tagged 0 stayed where the potentials put them, and those tagged 2 moved as one body. The undoped stacks' and crystalline oxides' values were calculated beforehand in the DFT code, with the same PAW files. A threshold shift is the vacuum step of a blank, which is the same stack with a layer of HfO₂, less this stack's.", "check_against_measurements": "This method missed its check: for six elements, differences between mean shifts were 0.32 V off, where 0.25 was allowed and predicting no change gives 0.44. That supports a large change's direction, and not its size. The other quantities are unchecked. No measured shift was compared for Ra. Measured with Y alone, in other stacks: −0.14 V for 0.1 nm of its oxide, and −0.22 V for 0.7 nm (Zheng et al., IEEE Transactions on Electron Devices, 2022).", "limits": "There is no silicon channel, gate metal or fixed charge, and the layer was put at the interface by hand. The potentials have no explicit long-range electrostatics. PET-MAD's energies favour large dipoles more than r²SCAN's do, so it probably exaggerates differences between layers. The slab's free faces can set its gap. The melt's height is fixed by an assumed volume for each oxide, which the added thickness mostly repeats.", "note": "This is one small glass. Its step scatters from glass to glass by 0.6 to 1.2 V, depending on the layer, so only the mean of many is a prediction. A state's shares are as the DFT code divides it among the atoms, and another division would give other shares.", "zero_of_the_shifts": "The blank only adds HfO₂ to HfO₂, which should shift nothing, yet its vacuum step lies 0.26 ± 0.05 V from that of the stack with no layer, for an unknown cause. So the zero of these shifts is unsure by about that much, and those from the blank were mostly more negative than the measured ones.", "threshold_shift_of_all_cells_V": {"mean": -0.952, "standard_error": 0.089, "cells": 128, "mean_from_the_stack_with_no_layer": -0.687}, "r2SCAN": {"vacuum_step_hafnia_less_silica_eV": 0.628, "slab_gap_eV": 3.491, "highest_filled_state_shares": {"O": 0.95, "Si": 0.0, "Hf": 0.05, "Ra": 0.0, "Y": 0.0}, "lowest_empty_state_shares": {"O": 0.66, "Si": 0.3, "Hf": 0.0, "Ra": 0.04, "Y": 0.0}, "threshold_shift_V": -2.236, "largest_force_left_eV_per_angstrom": 0.09, "dopants": {"Ra": {"effective_coordination_number": 5.91, "oxygen_bond_angstrom": 2.785, "share_of_its_oxygens_on_Si": 0.42, "share_of_its_oxygens_on_Hf": 0.58}, "Y": {"effective_coordination_number": 5.78, "oxygen_bond_angstrom": 2.301, "share_of_its_oxygens_on_Si": 0.08, "share_of_its_oxygens_on_Hf": 0.92}}, "Si_O_Si_bridges": 45, "oxygens_on_one_Si": 6, "O_O_bonds": 0}, "structure_from_the_learned_potentials": {"cell_angstrom": [10.5, 10.5, 30.0], "elements": "O O O Si O Si O Si O O O Si Si O Si O Si O O Si O O O Si Si O O O Si Si O Si O Si O Si O Si O Si O O Si O Si O O O O Si O O O O O O O O O O Si O Si O Si O O O O O Si O Hf Hf O Hf O O O O O O Hf O Hf Hf O Hf O Hf O O O O O Hf Hf Hf O O Hf O Hf O O O O Hf Hf O O O Hf O O O Hf O O Hf O O O Hf O O O O O O Hf O Hf O O O Hf O O Hf O O Hf O Ra Y Ra O O Ra O Ra Y O O O Ra O Ra O O", "tags": "11101001101000111110100100000011100101010110010010110101001111001000111022211212212212111122111211121212112121212212112221222121211121221212122111111111111111111", "positions_angstrom": [[2.706, 5.774, 10.095], [2.924, 0.624, 12.24], [4.663, 0.535, 10.027], [3.048, 6.274, 8.584], [8.904, 4.776, 14.102], [3.704, 4.766, 6.118], [3.866, 1.414, 7.629], [1.811, 10.388, 13.233], [8.582, 7.956, 14.792], [5.513, 8.206, 5.504], [6.454, 3.732, 14.538], [8.765, 9.824, 6.437], [5.03, 0.634, 8.446], [2.208, 0.648, 5.68], [3.578, 10.309, 10.966], [1.369, 8.91, 12.516], [5.643, 7.143, 9.111], [6.683, 8.412, 12.891], [8.416, 1.596, 10.02], [8.962, 6.721, 6.628], [5.874, 5.695, 9.837], [8.94, 5.704, 7.907], [10.147, 10.12, 5.592], [5.609, 5.362, 11.392], [7.987, 1.631, 8.423], [7.657, 6.452, 5.657], [0.04, 3.918, 9.065], [5.44, 9.821, 7.554], [5.764, 9.775, 5.947], [8.961, 4.293, 8.704], [4.414, 9.231, 11.84], [5.636, 8.203, 11.701], [0.936, 1.432, 9.299], [3.611, 1.467, 6.029], [2.461, 5.691, 5.516], [8.07, 8.94, 13.631], [8.666, 0.412, 7.626], [8.662, 2.84, 11.045], [1.766, 6.825, 7.762], [1.084, 10.327, 9.233], [6.324, 6.992, 7.701], [8.247, 4.185, 10.171], [2.849, 4.61, 11.249], [6.371, 1.542, 8.496], [6.106, 6.777, 6.096], [9.187, 8.828, 12.391], [8.414, 3.063, 7.774], [5.112, 5.533, 5.693], [2.457, 9.807, 9.938], [1.471, 6.856, 6.153], [6.227, 8.232, 10.187], [10.456, 9.723, 10.271], [4.819, 0.511, 5.352], [2.226, 5.011, 12.647], [8.879, 8.308, 7.033], [4.462, 4.234, 11.521], [3.632, 4.993, 7.739], [3.628, 3.132, 5.706], [4.94, 6.757, 11.976], [10.26, 2.839, 11.346], [10.473, 9.637, 11.882], [7.781, 10.419, 14.14], [1.202, 9.896, 6.099], [1.726, 8.403, 5.619], [7.585, 4.138, 13.472], [1.096, 9.805, 7.703], [4.09, 7.516, 8.782], [7.354, 10.024, 5.62], [7.858, 2.821, 12.449], [2.227, 3.275, 10.559], [0.765, 2.859, 10.052], [10.402, 6.494, 5.886], [4.102, 9.338, 24.214], [9.359, 9.334, 24.226], [5.248, 0.585, 24.648], [3.074, 9.341, 20.522], [3.496, 4.461, 16.509], [0.322, 2.333, 22.83], [8.756, 8.152, 18.669], [5.574, 5.837, 22.829], [5.245, 4.088, 24.643], [4.278, 7.699, 20.472], [4.098, 5.835, 24.213], [8.104, 2.334, 22.643], [5.087, 0.608, 18.382], [1.44, 0.585, 23.112], [6.087, 7.433, 16.7], [2.238, 5.905, 17.213], [1.532, 4.056, 20.99], [0.305, 4.288, 19.378], [0.325, 9.335, 22.831], [8.1, 5.837, 22.642], [4.009, 9.246, 18.144], [3.96, 4.144, 20.24], [1.114, 2.382, 19.111], [1.434, 7.584, 23.108], [7.805, 5.701, 20.462], [2.864, 2.326, 20.376], [7.088, 7.582, 20.919], [2.808, 0.59, 24.587], [0.178, 7.735, 19.367], [0.002, 7.58, 24.641], [3.111, 6.02, 20.537], [5.244, 7.586, 24.645], [3.941, 6.23, 18.408], [9.744, 6.036, 20.048], [8.063, 0.586, 24.605], [5.5, 7.698, 18.526], [4.099, 2.335, 24.216], [1.63, 0.63, 20.958], [2.847, 5.832, 22.624], [2.233, 10.39, 14.76], [1.436, 4.083, 23.109], [2.853, 9.346, 22.626], [1.646, 9.303, 19.057], [5.58, 9.338, 22.834], [7.656, 2.292, 20.343], [2.625, 7.192, 15.728], [2.805, 4.087, 24.582], [9.356, 2.331, 24.226], [0.32, 5.832, 22.826], [6.803, 4.06, 21.045], [8.059, 7.586, 24.599], [6.69, 4.086, 23.125], [0.001, 4.082, 24.644], [6.957, 0.526, 21.058], [2.852, 2.333, 22.625], [8.899, 3.749, 19.571], [2.805, 7.587, 24.577], [9.993, 9.383, 20.422], [7.975, 9.365, 20.378], [6.6, 5.794, 18.837], [9.354, 5.832, 24.225], [0.624, 4.567, 17.303], [8.058, 4.085, 24.599], [8.108, 9.343, 22.643], [0.33, 0.46, 19.323], [0.006, 0.582, 24.646], [1.688, 7.619, 21.015], [6.694, 0.587, 23.128], [0.654, 7.514, 17.359], [5.579, 2.336, 22.835], [6.689, 7.586, 23.126], [1.6, 5.949, 19.19], [8.284, 10.18, 16.772], [4.972, 4.079, 18.348], [5.592, 1.318, 13.989], [6.869, 5.176, 12.372], [4.097, 0.576, 20.34], [8.509, 6.127, 16.665], [6.321, 2.268, 18.859], [0.4, 6.399, 13.609], [2.1, 9.152, 16.825], [8.873, 0.91, 19.337], [0.507, 0.26, 17.289], [6.478, 9.557, 18.879], [4.848, 6.156, 14.776], [0.329, 0.496, 12.769], [1.764, 2.414, 16.218], [3.648, 2.173, 18.39], [5.486, 0.753, 16.482]]}, "structure_after_r2SCAN": {"cell_angstrom": [10.5, 10.5, 30.0], "elements": "O O O Si O Si O Si O O O Si Si O Si O Si O O Si O O O Si Si O O O Si Si O Si O Si O Si O Si O Si O O Si O Si O O O O Si O O O O O O O O O O Si O Si O Si O O O O O Si O Hf Hf O Hf O O O O O O Hf O Hf Hf O Hf O Hf O O O O O Hf Hf Hf O O Hf O Hf O O O O Hf Hf O O O Hf O O O Hf O O Hf O O O Hf O O O O O O Hf O Hf O O O Hf O O Hf O O Hf O Ra Y Ra O O Ra O Ra Y O O O Ra O Ra O O", "tags": "11101001101000111110100100000011100101010110010010110101001111001000111022211212212212111122111211121212112121212212112221222121211121221212122111111111111111111", "positions_angstrom": [[2.652, 5.742, 10.051], [2.773, 0.57, 12.176], [4.59, 0.519, 9.999], [3.048, 6.274, 8.584], [8.733, 4.71, 14.014], [3.704, 4.766, 6.118], [3.866, 1.414, 7.629], [1.587, 10.321, 13.09], [8.547, 8.019, 14.643], [5.513, 8.206, 5.504], [6.241, 3.745, 14.456], [8.765, 9.824, 6.437], [5.03, 0.634, 8.446], [2.208, 0.648, 5.68], [3.5, 10.278, 10.936], [1.163, 8.858, 12.355], [5.637, 7.124, 9.112], [6.55, 8.204, 12.886], [8.402, 1.595, 10.007], [8.962, 6.721, 6.628], [5.841, 5.648, 9.766], [8.94, 5.704, 7.907], [10.147, 10.12, 5.592], [5.512, 5.329, 11.316], [7.987, 1.631, 8.423], [7.657, 6.452, 5.657], [0.04, 3.918, 9.065], [5.44, 9.821, 7.554], [5.764, 9.775, 5.947], [8.961, 4.293, 8.704], [4.37, 9.237, 11.814], [5.539, 8.142, 11.674], [0.879, 1.413, 9.325], [3.611, 1.467, 6.029], [2.461, 5.691, 5.516], [7.919, 8.919, 13.484], [8.666, 0.412, 7.626], [8.59, 2.839, 11.052], [1.766, 6.825, 7.762], [1.03, 10.312, 9.224], [6.324, 6.992, 7.701], [8.229, 4.191, 10.152], [2.791, 4.604, 11.236], [6.371, 1.542, 8.496], [6.106, 6.777, 6.096], [8.954, 8.816, 12.166], [8.414, 3.063, 7.774], [5.112, 5.533, 5.693], [2.393, 9.754, 9.909], [1.471, 6.856, 6.153], [6.204, 8.21, 10.181], [10.332, 9.652, 10.107], [4.819, 0.511, 5.352], [2.207, 5.078, 12.617], [8.879, 8.308, 7.033], [4.392, 4.182, 11.432], [3.632, 4.993, 7.739], [3.628, 3.132, 5.706], [4.768, 6.718, 11.816], [10.186, 2.859, 11.357], [10.272, 9.585, 11.721], [7.516, 10.401, 13.882], [1.202, 9.896, 6.099], [1.726, 8.403, 5.619], [7.402, 4.107, 13.412], [1.096, 9.805, 7.703], [4.09, 7.516, 8.782], [7.354, 10.024, 5.62], [7.695, 2.794, 12.382], [2.164, 3.249, 10.589], [0.708, 2.843, 10.083], [10.402, 6.494, 5.886], [3.504, 9.127, 23.967], [8.761, 9.122, 23.98], [4.651, 0.374, 24.401], [2.498, 9.15, 20.278], [2.953, 4.271, 16.326], [-0.275, 2.122, 22.583], [8.165, 7.94, 18.473], [4.977, 5.626, 22.582], [4.647, 3.877, 24.397], [3.698, 7.513, 20.274], [3.5, 5.624, 23.967], [7.507, 2.122, 22.396], [4.522, 0.417, 18.172], [0.842, 0.374, 22.865], [5.565, 7.35, 16.476], [1.68, 5.708, 17.01], [0.916, 3.815, 20.759], [-0.276, 4.076, 19.133], [-0.272, 9.124, 22.584], [7.502, 5.626, 22.396], [3.429, 9.07, 17.948], [3.35, 3.944, 19.998], [0.523, 2.166, 18.853], [0.837, 7.373, 22.861], [7.225, 5.488, 20.201], [2.263, 2.118, 20.13], [6.5, 7.367, 20.668], [2.211, 0.379, 24.34], [-0.399, 7.529, 19.147], [-0.596, 7.368, 24.395], [2.55, 5.838, 20.306], [4.647, 7.374, 24.398], [3.377, 6.073, 18.189], [9.156, 5.818, 19.758], [7.465, 0.374, 24.358], [4.971, 7.512, 18.293], [3.502, 2.124, 23.969], [1.028, 0.428, 20.717], [2.25, 5.62, 22.378], [1.904, 10.291, 14.629], [0.838, 3.872, 22.862], [2.256, 9.135, 22.38], [1.065, 9.1, 18.832], [4.982, 9.127, 22.588], [7.065, 2.085, 20.106], [2.036, 6.996, 15.496], [2.208, 3.875, 24.336], [8.759, 2.12, 23.979], [-0.278, 5.621, 22.579], [6.21, 3.864, 20.8], [7.462, 7.375, 24.353], [6.092, 3.875, 22.878], [-0.596, 3.871, 24.397], [6.358, 0.326, 20.825], [2.255, 2.122, 22.379], [8.322, 3.531, 19.349], [2.208, 7.376, 24.33], [9.419, 9.171, 20.199], [7.403, 9.171, 20.152], [6.03, 5.589, 18.575], [8.756, 5.62, 23.978], [0.057, 4.384, 17.087], [7.461, 3.873, 24.352], [7.511, 9.132, 22.397], [-0.265, 0.251, 19.07], [-0.592, 0.371, 24.4], [1.101, 7.414, 20.777], [6.097, 0.375, 22.882], [0.114, 7.296, 17.173], [4.981, 2.124, 22.589], [6.092, 7.375, 22.879], [1.043, 5.72, 18.984], [7.654, 9.929, 16.587], [4.396, 3.885, 18.127], [5.302, 1.286, 13.897], [6.749, 5.168, 12.3], [3.504, 0.389, 20.139], [8.03, 5.977, 16.48], [5.732, 2.091, 18.644], [0.143, 6.425, 13.495], [1.527, 8.956, 16.627], [8.277, 0.683, 19.121], [-0.086, 0.016, 17.063], [5.89, 9.364, 18.681], [4.306, 5.947, 14.565], [0.138, 0.46, 12.559], [1.215, 2.193, 16.105], [3.073, 1.958, 18.162], [5.015, 0.569, 16.3]]}, "run_times": ["melt and quench of 2 cells with the learned potential PET-MAD, 64 runs (161 atoms): 4,298 to 8,013 s each on 4 vCPUs (AMD EPYC).", "r²SCAN relaxation, 128 runs (161 atoms): 317 to 2,439 s each on 16 vCPUs (AMD EPYC, Intel Xeon).", "HSE06 single point, 4 runs (161 atoms): 705 to 939 s each on 16 vCPUs (AMD EPYC, Intel Xeon)."]}